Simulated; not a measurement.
{"formula": "Ho(OH)3", "space_group": "P6_3/m", "property": "band gap under pressure", "method": {"name": "r²SCAN, from cells of slightly less and more volume with the shape and atoms relaxed, at 0 K", "program": "our DFT code", "known_error": "In our tests of r²SCAN on nine mostly stiff crystals without moments, the gap's dE/d ln V was on average 1.0 eV from the measured one and its dE/dP 7 meV per GPa, though a soft crystal's error per GPa can be many times that; none of those tests used our PAW files with 4f in the core."}, "notes": ["With 4f held in the core, the band edges are those of the other electrons, and the real crystal may have a 4f level between them.", "The remaining notes are on the crystal's structure and ground state.", "Ho is calculated as trivalent, with its 4f electrons held in the core, so their moment and levels are left out. Its PAW file is pslibrary's, regenerated with an added f projector that was set by agreement with VASP.", "The gap in r²SCAN is usually too narrow, but the 4f levels that are left out, above all Pr's and Tb's, can really lie inside a wide gap, and make the real one narrower still."], "caution": "The crystal's structure or ground state is in some doubt; see the notes after the results.", "values": {"gap_slope_with_pressure_meV_per_GPa": 28.5, "gap_slope_with_log_volume_eV": -2.43, "least_direct_gap_slope_with_log_volume_eV": -2.43, "hydrostatic_bulk_modulus_GPa": 85.3}, "structure": {"cell": {"a": 6.231, "c": 3.501}, "sites": [["Ho", "2c", "1/3", "2/3", 0.25], ["O", "6h", 0.396, 0.0842, 0.25], ["H", "6h", 0.2764, 0.1389, 0.25]], "relaxed_in": "r²SCAN", "starting_structure": "a measured one from the Crystallography Open Database"}, "ground_state": {"method": "r²SCAN", "program": "our DFT code", "energy_above_hull_meV_per_atom": 0, "band_gap_eV": 4.37, "magnetic_order_without_4f_moments": "none"}, "notes_on_the_results": {"notes": ["With 2% less and more volume (steps of 0.02 in ln V), and the shape and atoms relaxed, the pressure changes by +1.80 and −1.61 GPa, which is a bulk modulus of 85.3 GPa. Each 1% of volume changes a by 0.44% and c by 0.12%.", "The r²SCAN gap changes by +53 meV when squeezed and by −44 meV when stretched, so dE/d ln V is −2.43 eV and dE/dP is 28.5 meV per GPa.", "The gap stays direct, so the least direct gap has nearly the same slope.", "The remaining notes are on the crystal's structure and ground state.", "Learned potentials relaxed some other structures of this formula and put them higher, and DFT didn't calculate them, so one may still be lower."]}, "run_times": {"this_property": ["Our DFT code, r²SCAN relaxation in a fixed cell, 5 runs (14 atoms, 396 k-points): from 6 s (3 steps) to 15 s (4 steps) on 16 vCPUs (AMD EPYC), summing to 50 s.", "Our DFT code, r²SCAN single point with band energies, 3 runs (14 atoms, 112 k-points): from 8 s (bands at 53 k-points) to 12 s (bands at 57 k-points) on 4 vCPUs (AMD EPYC), summing to 31 s.", "Together these used 15 vCPU-minutes."]}}